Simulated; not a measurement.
{"material": "amorphous SiO₂/largely crystalline HfO₂ with an oxide layer of 50% Eu and 50% Lu, at 10.9×10¹⁴ cations/cm²", "family": "thinner and thicker dipole layers between amorphous silica and largely crystalline hafnia", "design": {"dopant": "Eu", "codopant": "Lu", "share": 50, "cations": 12}, "added_cations_1e14_per_cm2": {"Eu": 5.44, "Lu": 5.44}, "method": "Learned potentials made this structure. NEP89 quenched the two films, and PET-MAD relaxed them, and then, with every mass set to 25 u, melted the middle of the stack at 5000 K, held it at 3200 K for 4.5 ps, cooled it to 1400 K in 9 ps and then to 100 K, and relaxed it. r²SCAN in VASP at 420 eV (PAW, Γ point, dipole correction) then relaxed it for up to 12 steps, towards 0.12 eV/Å. Atoms tagged 0 stayed where the potentials put them, and those tagged 2 moved as one body. A threshold shift is the vacuum step of a blank, which is the same stack with a layer of HfO₂, less this stack's. The learned potential is poor for open 4f shells, so it melted Y in place of Eu, and only the DFT relaxation tells the two apart. There Eu is trivalent, with its 4f electrons held in the core, so their levels are left out of the gap. Our DFT code has no PAW file of Eu, Gd or Yb with 4f in the core, so VASP calculated these cells. The undoped ones are our DFT code's. The blank's layer has as many cations as this one. What HSE06 adds to the blank is taken from a blank with eight. No cell was tested for whether bonds still join the silica to the hafnia.", "check_against_measurements": "At this dose the method failed its check. With La, Al and Y, mean shifts from the blank were 0.37 V off, where predicting no shift gives 0.29, though the three came out in the measured order. From the stack with no layer, which wasn't the check's zero, they were 0.20 V off. The measured values were interpolated or scaled from other doses, and the other elements and quantities are unchecked at this one. No measured shift was compared for Eu. No measured shift was compared for Lu.", "limits": "There is no silicon channel, gate metal or fixed charge, and the layer was put at the interface by hand. The potentials have no explicit long-range electrostatics. PET-MAD's energies favour large dipoles more than r²SCAN's do, so it probably exaggerates differences between layers. The slab's free faces can set its gap. The melt's height is fixed by an assumed volume for each oxide, which the added thickness mostly repeats.", "note": "This is one small glass. Its step scatters from glass to glass by 0.6 to 1.2 V, depending on the layer, so only the mean of many is a prediction. A state's shares are of its weight inside VASP's PAW spheres, and another division would give other shares.", "zero_of_the_shifts": "The blank only adds HfO₂ to HfO₂, which should shift nothing, yet its vacuum step lies 0.41 ± 0.05 V from that of the stack with no layer, for an unknown cause. So the zero of these shifts is unsure by about that much, and those from the blank were mostly more negative than the measured ones.", "threshold_shift_of_all_cells_V": {"mean": -0.545, "standard_error": 0.083, "cells": 128, "mean_from_the_stack_with_no_layer": -0.135}, "r2SCAN": {"vacuum_step_hafnia_less_silica_eV": -1.658, "slab_gap_eV": 3.978, "highest_filled_state_shares": {"Si": 0.0, "O": 0.91, "Hf": 0.01, "Lu": 0.01, "Eu": 0.07}, "lowest_empty_state_shares": {"Si": 0.0, "O": 0.14, "Hf": 0.86, "Lu": 0.0, "Eu": 0.0}, "threshold_shift_V": -0.457, "largest_force_left_eV_per_angstrom": 0.558, "dopants": {"Eu": {"effective_coordination_number": 5.48, "oxygen_bond_angstrom": 2.312, "share_of_its_oxygens_on_Si": 0.57, "share_of_its_oxygens_on_Hf": 0.46}, "Lu": {"effective_coordination_number": 5.19, "oxygen_bond_angstrom": 2.192, "share_of_its_oxygens_on_Si": 0.48, "share_of_its_oxygens_on_Hf": 0.48}}, "Si_O_Si_bridges": 36, "oxygens_on_one_Si": 24, "O_O_bonds": 0}, "structure_from_the_learned_potentials": {"cell_angstrom": [10.5, 10.5, 31.0], "elements": "Si O Si O Si O Si Si O O O Si O Si O O O Si O O O O Si O Si O O O O Si O O O O O O Si Si Si Si Si O O O O O Si O O O O O O O O O Si O O O Si Si O O O Si O Si O O Si Si O O Hf Hf O O Hf O Hf O O O O Hf Hf O Hf O Hf O O Hf O O O O O Hf O Hf O O O O Hf O O O O Hf O O Hf O O Hf Hf O O Hf O Hf Hf O Hf O O O Hf O O O Hf O O O O O O Hf Hf O Lu Eu O O O Eu O O Lu Eu Lu O O Lu Eu O O O Eu Lu O O Lu O Eu O O O O O", "tags": "010100001111110111111101100110010010111010000111100000100001010011010010121221122121122112221112211121211111221211112211122212121221221222121222111111111111111111111111111111", "positions_angstrom": [[3.743, 9.258, 7.488], [5.076, 2.591, 11.37], [0.996, 9.025, 6.647], [4.352, 5.163, 17.466], [5.669, 6.847, 7.654], [3.729, 0.395, 7.702], [1.188, 6.043, 6.327], [9.689, 3.949, 6.096], [7.883, 0.524, 15.131], [0.21, 0.14, 12.869], [6.119, 5.744, 13.578], [8.732, 1.362, 9.53], [1.632, 7.549, 10.515], [10.134, 3.405, 11.013], [6.398, 7.084, 9.08], [7.597, 8.034, 13.301], [3.793, 6.33, 19.549], [6.488, 6.996, 12.618], [0.315, 4.515, 10.071], [5.36, 8.689, 15.497], [5.055, 7.758, 12.226], [0.43, 2.864, 14.224], [3.985, 4.706, 6.449], [6.014, 1.15, 13.371], [3.04, 6.0, 18.004], [5.349, 4.508, 5.523], [6.988, 3.467, 7.357], [8.817, 2.805, 10.263], [0.632, 2.133, 11.239], [10.188, 5.199, 8.762], [9.614, 4.097, 7.723], [9.251, 0.295, 10.679], [8.946, 6.193, 9.046], [3.477, 3.138, 6.687], [2.766, 5.814, 12.706], [4.702, 2.614, 8.769], [4.647, 1.877, 12.787], [6.401, 8.013, 16.508], [5.1, 3.621, 10.043], [4.295, 1.884, 7.384], [9.494, 3.408, 13.785], [2.595, 9.152, 6.339], [4.532, 5.652, 7.699], [8.241, 4.316, 5.391], [0.747, 9.041, 8.258], [6.572, 4.482, 9.812], [2.196, 6.15, 14.135], [3.587, 0.594, 12.913], [1.194, 6.304, 20.765], [8.18, 1.117, 6.352], [0.695, 7.567, 5.98], [9.844, 1.242, 8.362], [0.072, 10.287, 6.159], [0.232, 5.026, 5.51], [1.41, 10.184, 10.462], [2.716, 5.594, 5.924], [6.854, 4.629, 6.205], [5.634, 1.477, 6.572], [7.288, 1.22, 8.763], [9.691, 4.192, 12.362], [9.772, 1.103, 6.71], [7.132, 1.741, 14.396], [5.046, 8.304, 7.152], [3.22, 8.6, 8.881], [7.389, 6.456, 11.332], [7.375, 5.947, 9.797], [6.85, 6.189, 6.715], [1.688, 8.822, 9.576], [0.929, 5.877, 7.938], [10.278, 2.436, 5.912], [0.305, 0.514, 11.313], [7.044, 1.832, 7.267], [1.763, 2.389, 16.35], [3.136, 3.026, 23.597], [0.923, 8.157, 16.087], [1.887, 6.518, 25.183], [5.99, 4.772, 25.607], [9.652, 8.244, 21.856], [3.325, 10.083, 21.452], [0.741, 4.769, 25.609], [1.888, 3.02, 25.183], [4.688, 10.199, 19.943], [8.385, 3.019, 23.597], [9.477, 2.748, 19.929], [4.322, 2.943, 19.695], [9.799, 8.268, 24.079], [7.137, 3.02, 25.184], [7.066, 1.259, 18.362], [5.78, 1.444, 19.965], [0.743, 8.269, 25.603], [4.55, 8.272, 24.079], [5.664, 10.022, 23.793], [7.142, 1.069, 21.388], [5.436, 4.746, 19.32], [1.743, 0.778, 19.047], [0.743, 1.27, 25.606], [8.384, 6.523, 23.596], [7.441, 9.434, 19.604], [6.81, 4.456, 17.954], [1.084, 0.747, 17.223], [3.184, 4.774, 25.555], [8.234, 6.655, 21.468], [0.413, 6.517, 23.793], [9.662, 1.286, 17.35], [0.116, 9.258, 17.658], [4.321, 8.228, 21.922], [8.32, 9.894, 21.446], [9.775, 10.214, 19.93], [0.415, 3.02, 23.793], [3.134, 10.02, 23.595], [1.766, 4.988, 18.132], [9.8, 4.768, 24.08], [1.456, 3.291, 20.63], [9.591, 4.373, 17.713], [0.491, 1.431, 20.454], [9.275, 6.692, 19.69], [8.434, 1.274, 25.555], [1.886, 10.019, 25.18], [8.51, 10.223, 18.083], [1.988, 1.091, 21.739], [9.597, 1.233, 22.026], [9.8, 1.271, 24.079], [5.992, 1.27, 25.608], [7.136, 6.521, 25.182], [8.261, 2.885, 21.484], [3.185, 8.27, 25.554], [2.957, 6.671, 21.429], [3.184, 1.272, 25.548], [4.504, 1.383, 21.916], [8.431, 4.772, 25.552], [4.55, 4.772, 24.08], [7.087, 6.617, 15.925], [8.435, 8.271, 25.555], [8.384, 10.022, 23.598], [3.202, 2.945, 21.45], [5.664, 3.021, 23.794], [3.135, 6.521, 23.596], [5.993, 8.273, 25.606], [7.074, 8.291, 21.77], [0.411, 10.019, 23.793], [5.92, 7.559, 17.992], [4.552, 1.27, 24.077], [7.138, 10.021, 25.184], [5.664, 6.522, 23.792], [5.715, 8.218, 20.007], [0.137, 4.717, 19.658], [4.024, 4.764, 10.27], [6.553, 2.868, 15.406], [3.96, 4.827, 21.844], [5.031, 4.609, 15.149], [2.859, 5.173, 15.268], [2.46, 7.753, 14.513], [3.449, 6.58, 10.987], [8.201, 6.209, 17.834], [0.761, 4.438, 16.18], [9.023, 4.306, 15.052], [4.002, 2.881, 13.904], [0.343, 8.237, 19.824], [8.088, 2.897, 17.143], [9.15, 4.77, 21.83], [9.987, 8.537, 14.698], [0.617, 5.944, 14.441], [8.93, 6.581, 14.594], [2.053, 1.576, 14.32], [7.77, 8.874, 16.865], [10.022, 6.736, 16.624], [8.852, 9.836, 13.664], [6.609, 6.139, 20.289], [4.104, 9.043, 13.864], [6.632, 3.394, 20.477], [2.118, 8.673, 20.8], [1.805, 10.222, 15.621], [8.343, 2.311, 13.429], [2.402, 7.364, 17.394]]}, "structure_after_r2SCAN": {"cell_angstrom": [10.5, 10.5, 31.0], "elements": "Si O Si O Si O Si Si O O O Si O Si O O O Si O O O O Si O Si O O O O Si O O O O O O Si Si Si Si Si O O O O O Si O O O O O O O O O Si O O O Si Si O O O Si O Si O O Si Si O O Hf Hf O O Hf O Hf O O O O Hf Hf O Hf O Hf O O Hf O O O O O Hf O Hf O O O O Hf O O O O Hf O O Hf O O Hf Hf O O Hf O Hf Hf O Hf O O O Hf O O O Hf O O O O O O Hf Hf O Lu Eu O O O Eu O O Lu Eu Lu O O Lu Eu O O O Eu Lu O O Lu O Eu O O O O O", "tags": "010100001111110111111101100110010010111010000111100000100001010011010010121221122121122112221112211121211111221211112211122212121221221222121222111111111111111111111111111111", "positions_angstrom": [[3.743, 9.258, 7.488], [5.139, 2.607, 11.31], [0.996, 9.025, 6.647], [4.627, 5.116, 17.263], [5.669, 6.847, 7.654], [3.729, 0.395, 7.702], [1.188, 6.043, 6.327], [9.689, 3.949, 6.096], [7.969, 0.618, 15.071], [0.342, 0.178, 12.85], [6.293, 5.886, 13.504], [8.734, 1.358, 9.53], [1.674, 7.561, 10.55], [10.162, 3.408, 10.969], [6.398, 7.084, 9.08], [7.74, 8.179, 13.168], [4.117, 6.153, 19.387], [6.59, 7.145, 12.543], [0.352, 4.529, 10.054], [5.612, 8.724, 15.394], [5.153, 7.867, 12.135], [0.364, 2.716, 14.17], [3.985, 4.706, 6.449], [6.016, 1.035, 13.247], [3.303, 5.894, 17.852], [5.349, 4.508, 5.523], [6.988, 3.467, 7.357], [8.843, 2.816, 10.226], [0.674, 2.149, 11.198], [10.188, 5.199, 8.762], [9.614, 4.097, 7.723], [9.281, 0.313, 10.692], [8.946, 6.193, 9.046], [3.477, 3.138, 6.687], [3.203, 5.815, 12.677], [4.702, 2.614, 8.769], [4.667, 1.825, 12.658], [6.715, 8.032, 16.342], [5.138, 3.646, 10.004], [4.295, 1.884, 7.384], [9.475, 3.344, 13.69], [2.595, 9.152, 6.339], [4.532, 5.652, 7.699], [8.241, 4.316, 5.391], [0.747, 9.041, 8.258], [6.613, 4.5, 9.801], [2.315, 6.012, 13.984], [3.602, 0.567, 12.719], [1.554, 6.188, 20.621], [8.18, 1.117, 6.352], [0.695, 7.567, 5.98], [9.844, 1.242, 8.362], [0.072, 10.287, 6.159], [0.232, 5.026, 5.51], [1.429, 10.204, 10.416], [2.716, 5.594, 5.924], [6.854, 4.629, 6.205], [5.634, 1.477, 6.572], [7.288, 1.22, 8.763], [9.703, 4.19, 12.312], [9.772, 1.103, 6.71], [7.129, 1.701, 14.229], [5.046, 8.304, 7.152], [3.22, 8.6, 8.881], [7.484, 6.522, 11.291], [7.403, 5.961, 9.784], [6.85, 6.189, 6.715], [1.693, 8.815, 9.581], [0.929, 5.877, 7.938], [10.278, 2.436, 5.912], [0.345, 0.53, 11.283], [7.044, 1.832, 7.267], [1.954, 2.307, 16.118], [3.55, 2.845, 23.383], [1.128, 8.033, 15.976], [2.302, 6.337, 24.969], [6.405, 4.592, 25.393], [10.055, 8.074, 21.669], [3.738, 9.9, 21.256], [1.155, 4.588, 25.396], [2.302, 2.839, 24.969], [5.093, 10.028, 19.765], [8.8, 2.839, 23.384], [9.855, 2.536, 19.752], [4.696, 2.776, 19.506], [10.214, 8.087, 23.865], [7.552, 2.84, 24.97], [7.426, 1.098, 18.242], [6.16, 1.293, 19.806], [1.158, 8.088, 25.39], [4.964, 8.091, 23.865], [6.079, 9.841, 23.58], [7.544, 0.899, 21.203], [5.757, 4.6, 19.155], [2.087, 0.679, 18.81], [1.157, 1.09, 25.392], [8.799, 6.342, 23.383], [7.835, 9.27, 19.453], [7.052, 4.295, 17.751], [1.411, 0.649, 17.002], [3.598, 4.593, 25.342], [8.624, 6.492, 21.255], [0.828, 6.336, 23.58], [9.988, 1.126, 17.126], [0.411, 9.152, 17.508], [4.724, 8.052, 21.722], [8.722, 9.716, 21.268], [10.184, 10.047, 19.786], [0.83, 2.84, 23.579], [3.548, 9.839, 23.382], [2.053, 4.848, 17.928], [10.215, 4.588, 23.866], [1.841, 3.112, 20.468], [9.854, 4.182, 17.544], [0.882, 1.258, 20.278], [9.65, 6.606, 19.472], [8.849, 1.093, 25.341], [2.301, 9.838, 24.967], [8.896, 10.099, 17.952], [2.4, 0.903, 21.524], [9.999, 1.063, 21.84], [10.215, 1.09, 23.866], [6.406, 1.09, 25.395], [7.55, 6.34, 24.968], [8.634, 2.702, 21.283], [3.599, 8.09, 25.34], [3.329, 6.517, 21.243], [3.598, 1.091, 25.335], [4.9, 1.213, 21.723], [8.846, 4.591, 25.338], [4.964, 4.591, 23.866], [7.414, 6.669, 15.728], [8.85, 8.09, 25.342], [8.798, 9.841, 23.384], [3.59, 2.773, 21.251], [6.078, 2.84, 23.581], [3.549, 6.34, 23.383], [6.407, 8.092, 25.392], [7.485, 8.108, 21.603], [0.826, 9.839, 23.58], [6.241, 7.54, 17.816], [4.966, 1.09, 23.864], [7.552, 9.84, 24.97], [6.078, 6.342, 23.578], [6.134, 8.072, 19.846], [0.474, 4.562, 19.498], [4.078, 4.806, 10.201], [6.549, 2.822, 15.227], [4.354, 4.649, 21.638], [5.12, 4.631, 14.967], [2.881, 5.076, 15.205], [2.542, 7.589, 14.474], [3.561, 6.636, 10.882], [8.476, 6.036, 17.615], [0.918, 4.344, 16.0], [9.006, 4.246, 14.944], [4.014, 2.813, 13.777], [0.754, 8.084, 19.637], [8.315, 2.702, 16.872], [9.522, 4.598, 21.618], [10.2, 8.446, 14.604], [0.746, 5.667, 14.016], [9.119, 6.474, 14.234], [2.076, 1.525, 14.086], [8.082, 8.906, 16.657], [10.4, 6.49, 16.361], [9.04, 9.838, 13.74], [6.995, 5.983, 20.064], [4.11, 9.08, 13.902], [7.002, 3.239, 20.307], [2.537, 8.514, 20.577], [2.138, 10.152, 15.38], [8.305, 2.294, 13.235], [2.597, 7.298, 17.397]]}, "run_times": ["melt and quench of 2 cells with the learned potential PET-MAD, 64 runs (174 atoms): 2,977 to 5,186 s each on 4 vCPUs (AMD EPYC, Intel Xeon).", "r²SCAN relaxation in VASP, 128 runs (174 atoms): 2,202 to 7,858 s each on 16 vCPUs (AMD EPYC, Intel Xeon).", "HSE06 single point in VASP, 4 runs (174 atoms): 1,638 to 2,605 s each on 16 vCPUs (AMD EPYC, Intel Xeon)."]}